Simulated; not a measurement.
{"formula": "GaSb", "space_group": "F-43m", "property": "the electronic and static permittivities, Born charges and optical vibrations at Γ", "method": {"name": "the dielectric response, starting from the crystal as relaxed in r²SCAN", "program": "our DFT code", "run_in": "r²SCAN", "as_run": ["Our DFT code calculated the response to a field and the vibrations at Γ by perturbation theory in r²SCAN, for the relaxed crystal. The k-mesh may be coarse for the vibrations. It wasn't refined further, since a small error in their forces would change the static permittivity by under 4%."], "by_quantity": ["birefringence: r²SCAN, of the electrons alone, at long wavelengths; in size", "refractive index: r²SCAN, of the electrons alone, at long wavelengths"], "in_general": "Perturbation theory gives the electronic permittivity and, except in most magnets, the Born charges. Where it can't take the ground state's functional, another stands in. Harmonic vibrations give the ions' part. Against measurements, r²SCAN's electronic permittivity was typically 5% off (HSE06's 2%), at worst 31% high or 66% low, and the top frequency 3%. Across 120 crystals, r²SCAN's static permittivity was typically 4% off below 20, and 21% above. Our DFT code gives the electrons' response and force constants. A repeat uses VASP. Our own scripts take slopes where runs give only forces or Berry phases, impose symmetry and sum rules, find the modes, and apply Gonze and Lee's formulas.", "caveats": ["In our tests r²SCAN's ε∞ was 7% above measurement in GaAs, but 29% in Cu₂O, whose band edge has d states."]}, "notes": ["Our DFT code calculated the response to a field and the vibrations at Γ by perturbation theory in r²SCAN, for the relaxed crystal. The k-mesh may be coarse for the vibrations. It wasn't refined further, since a small error in their forces would change the static permittivity by under 4%."], "caution": "Some of these results are doubtful; see the notes after them.", "structure": {"cell": {"a": 6.131}, "sites": [["Ga", "4a", 0, 0, 0], ["Sb", "4c", 0.25, 0.25, 0.25]], "relaxed_in": "r²SCAN", "starting_structure": "a calculated one from the Materials Project"}, "values": {"electronic_permittivity": 15.63, "static_permittivity": 16.8, "refractive_index": 3.954, "birefringence": 0, "lowest_optical_vibration_at_Γ_in_cm⁻¹": 223, "highest_vibration_at_Γ_without_the_longitudinal_shift_in_cm⁻¹": 223, "highest_vibration_at_Γ_with_the_longitudinal_shift_in_cm⁻¹": 232}, "notes_on_the_results": {"notes": ["Electronic permittivity ε∞, with the ions held: 15.63. Well below the gap and above the vibrations, the mean gives a refractive index of 3.954. In r²SCAN, whose gaps are usually too narrow, the least direct gap is only 0.42 eV, so the index and the figures that follow from it may be too large. In our tests r²SCAN's ε∞ was 7% above measurement in GaAs, but 29% in Cu₂O, whose band edge has d states.", "Born charges in e, as means over directions: Ga +1.73, Sb −1.73.", "Static permittivity, with the ions free and the cell held: 16.8. The ions' part comes from the vibration at 223 cm⁻¹, whose kinetic energy is 64% Ga and 36% Sb.", "Optical vibrations at Γ, without the longitudinal shift, in cm⁻¹: 223* (×3). Those marked * are infrared-active. With the field that a long polar wave brings, the highest frequency in any direction is 232 cm⁻¹."], "on_the_method": {"caveats": ["In r²SCAN, whose gaps are usually too narrow, the least direct gap is only 0.42 eV, so the index and the figures that follow from it may be too large."]}}, "run_times": {"this_calculation": ["Our DFT code, r²SCAN DFPT Γ-point phonons, permittivity and Born charges with their ground state (2 atoms, 9×9×9 k-mesh, 12×12×12 non-uniform k-mesh for the field's response in a reduced basis): 75 s on 4 vCPUs (Intel Xeon)."]}}